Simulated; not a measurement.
{"formula": "Tb4RhIn", "space_group": "F-43m", "property": "orbital make-up of the electronic states", "method": {"name": "r²SCAN, with Löwdin's projections of the states", "program": "our DFT code", "known_error": "In our tests on 61 crystals, our DFT code and VASP agreed within 0.05 eV on a centre and 1 point on a share nine times in ten, but another choice of orbitals often changes a share by 10 to 60% of itself, and typically moves a centre by 0.1 eV, or by 0.3 for an early metal's d and 0.7 for a metal's p."}, "notes": ["Our DFT code projects the states on free atoms' orbitals, made orthogonal by Löwdin's method, and our own script averages over energy, so counts and shares are approximate.", "A shell's centre is the mean energy of the middle 80% of its filled states, over all its element's atoms, and its marks are the means around their 10% and 90% points. Its count includes its share of the bonds, so a formally empty shell has one too.", "Energies are from the Fermi level, and states are counted down to −12 eV, or −17 for Tb 5d, In 5s and In 5p. A shell may have gaps between its marks, so its centre is a mean and needn't be a level. Weight in a distant band can pull a mark far out, and the centre too.", "Densities of states are of both spins, and are converged to about 5%, except beside narrow peaks and in dips. Those at the Fermi level are averaged over about 0.1 eV, so beside a steep edge they take in its tail.", "The rest of the states lies in shells that aren't named, such as most elements' outer s, or in no orbital, as between the atoms. Most metals' empty p shells aren't projected on, so their neighbours' counts and shares take in part of that weight.", "The d shell of Tb is wide enough to take in part of the neighbours' states, so its weight in the filled states and at the Fermi level can be too high.", "These states are calculated without spin–orbit coupling, which would split In 5p.", "The remaining notes are on the crystal's structure and ground state.", "Tb is calculated as trivalent, with its 4f electrons held in the core, so their moment and levels are left out. Its PAW file is pslibrary's, regenerated with an added f projector that was set by agreement with VASP."], "values": {"filled_shells": {"Tb 5d": {"electrons_per_atom": 2.1, "centre_eV": -1.63, "lower_mark_eV": -3.5, "upper_mark_eV": -0.3}, "Rh 4d": {"electrons_per_atom": 8.4, "centre_eV": -2.72, "lower_mark_eV": -3.3, "upper_mark_eV": -1.9}, "In 5s": {"electrons_per_atom": 1.1, "centre_eV": -5.77, "lower_mark_eV": -7.7, "upper_mark_eV": -3.0}, "In 5p": {"electrons_per_atom": 2.4, "centre_eV": -2.14, "lower_mark_eV": -5.3, "upper_mark_eV": -0.5}}, "states_at_the_fermi_level_per_eV_per_atom": 0.56, "mean_states_per_eV_per_atom_in_ranges_from_the_fermi_level": {"−1.5 to 0 eV": 0.7, "−0.3 to 0 eV": 0.56, "0 to 0.3 eV": 0.75, "0 to 1.5 eV": 0.89}, "shares_at_the_fermi_level_percent": {"Tb 5d": 72, "In 5p": 10, "Rh 4d": 5, "the rest": 13}, "states_at_the_fermi_level_per_eV_per_atom_of_its_element": {"Tb 5d": 0.61, "Rh 4d": 0.16, "In 5s": 0.011, "In 5p": 0.34}}, "structure": {"cell": {"a": 13.645}, "sites": [["Tb", "16e", 0.0992, 0.0992, 0.0992], ["Tb", "24f", 0.3114, 0, 0], ["Tb", "24g", 0.5606, 0.25, 0.25], ["Rh", "16e", 0.8922, 0.8922, 0.8922], ["In", "16e", 0.3324, 0.3324, 0.3324]], "relaxed_in": "r²SCAN", "starting_structure": "a calculated one from the Materials Project"}, "ground_state": {"method": "r²SCAN", "program": "our DFT code", "energy_above_hull_meV_per_atom": 0, "magnetic_order_without_4f_moments": "none"}, "notes_on_the_results": {"notes": ["Within 1.5 eV of the Fermi level the density of states, per eV and atom and averaged over about 0.1 eV, is highest (1.37) at the upper end of that range. Within 1.5 eV of the Fermi level it is lowest (0.35) at −1.45 eV."]}, "run_times": {"this_property": ["Our DFT code, r²SCAN single point with density of states (24 atoms, 5×5×5 k-mesh, 9×9×9 k-mesh for the density of states): 1.7 min on 16 vCPUs (AMD EPYC)."]}}